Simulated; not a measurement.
{"formula": "TlMgAsO4·6H2O", "space_group": "Pmn2_1", "property": "electric field gradients and quadrupole couplings", "method": {"name": "r²SCAN+rVV10", "program": "dft", "known_error": "In our tests on 74 crystals, 83 quadrupole couplings of various elements lay typically 10% from the measured ones, and within 25% four times in five, though small ones can be far off."}, "notes": ["The gradients are for atoms at rest. Vzz is the tensor's principal value of largest size. A coupling is the size of eQVzz/h, for the isotope's tabulated quadrupole moment Q (Stone, IAEA, INDC(NDS)-0833, 2021). A site's number counts its element's sites in the structure's order.", "Spin–orbit coupling is left out, which can move the gradients at and beside Tl. In our tests it moved some heavy elements' by next to nothing, and Bi's in Bi₂Se₃ by over half.", "We haven't compared a gradient at Tl with measurement, so the known error doesn't cover it.", "Our tests had no ²H. Where water or a CH₃, NH₃ or NH₄ group turns, a measured coupling is an average, and can be far smaller.", "The remaining notes are on the crystal's structure and ground state.", "The gap in r²SCAN+rVV10 is typically 20 to 30% too narrow, by our tests.", "With spin–orbit coupling a gap in r²SCAN+rVV10 is usually too narrow, so it needn't be nearer the real one than the gap without."], "caution": "Some of these results are doubtful; see the notes after them.", "values": {"sites": {"Tl": {"Vzz_1e21_V_per_m2": -7.53, "asymmetry": 0.45}, "Mg": {"Vzz_1e21_V_per_m2": 0.49, "asymmetry": 0.49, "isotope": "25Mg", "quadrupole_coupling_size_MHz": 2.38, "highest_NQR_line_MHz": 0.684}, "H1": {"Vzz_1e21_V_per_m2": 3.63, "asymmetry": 0.13, "isotope": "2H", "quadrupole_coupling_size_MHz": 0.251, "highest_NQR_line_MHz": 0.196}, "H2": {"Vzz_1e21_V_per_m2": 2.76, "asymmetry": 0.17, "isotope": "2H", "quadrupole_coupling_size_MHz": 0.191, "highest_NQR_line_MHz": 0.152}, "H3": {"Vzz_1e21_V_per_m2": 2.66, "asymmetry": 0.15, "isotope": "2H", "quadrupole_coupling_size_MHz": 0.184, "highest_NQR_line_MHz": 0.145}, "H4": {"Vzz_1e21_V_per_m2": 2.66, "asymmetry": 0.14, "isotope": "2H", "quadrupole_coupling_size_MHz": 0.184, "highest_NQR_line_MHz": 0.144}, "H5": {"Vzz_1e21_V_per_m2": 2.59, "asymmetry": 0.16, "isotope": "2H", "quadrupole_coupling_size_MHz": 0.179, "highest_NQR_line_MHz": 0.141}, "H6": {"Vzz_1e21_V_per_m2": 2.81, "asymmetry": 0.11, "isotope": "2H", "quadrupole_coupling_size_MHz": 0.194, "highest_NQR_line_MHz": 0.151}, "H7": {"Vzz_1e21_V_per_m2": 2.89, "asymmetry": 0.13, "isotope": "2H", "quadrupole_coupling_size_MHz": 0.199, "highest_NQR_line_MHz": 0.156}, "As": {"Vzz_1e21_V_per_m2": -1.64, "asymmetry": 0.92, "Vzz_axis": "towards a neighbouring O", "isotope": "75As", "quadrupole_coupling_size_MHz": 12.3, "highest_NQR_line_MHz": 6.98}, "O1": {"Vzz_1e21_V_per_m2": -10.9, "asymmetry": 0.81, "isotope": "17O", "quadrupole_coupling_size_MHz": 6.75, "highest_NQR_line_MHz": 1.84}, "O2": {"Vzz_1e21_V_per_m2": 12.3, "asymmetry": 0.08, "isotope": "17O", "quadrupole_coupling_size_MHz": 7.62, "highest_NQR_line_MHz": 2.28}, "O3": {"Vzz_1e21_V_per_m2": 11.5, "asymmetry": 0.01, "isotope": "17O", "quadrupole_coupling_size_MHz": 7.13, "highest_NQR_line_MHz": 2.14}, "O4": {"Vzz_1e21_V_per_m2": -13.4, "asymmetry": 0.76, "isotope": "17O", "quadrupole_coupling_size_MHz": 8.32, "highest_NQR_line_MHz": 2.29}, "O5": {"Vzz_1e21_V_per_m2": 11.9, "asymmetry": 0.15, "isotope": "17O", "quadrupole_coupling_size_MHz": 7.36, "highest_NQR_line_MHz": 2.2}, "O6": {"Vzz_1e21_V_per_m2": -11.3, "asymmetry": 0.79, "isotope": "17O", "quadrupole_coupling_size_MHz": 6.97, "highest_NQR_line_MHz": 1.91}, "O7": {"Vzz_1e21_V_per_m2": -11.0, "asymmetry": 0.81, "isotope": "17O", "quadrupole_coupling_size_MHz": 6.81, "highest_NQR_line_MHz": 1.86}}}, "structure": {"cell": {"a": 6.921, "b": 6.157, "c": 11.236}, "sites": [["Tl", "2a", 0, 0.1324, -0.0014], ["Mg", "2a", 0, 0.1169, 0.6564], ["H", "2a", 0, 0.6674, 0.6252], ["H", "2a", 0, 0.7771, 0.4967], ["H", "4b", 0.1148, 0.4952, 0.7736], ["H", "4b", 0.1774, 0.6901, 0.0835], ["H", "4b", 0.1799, 0.8934, 0.3052], ["H", "4b", 0.204, 0.2812, 0.465], ["H", "4b", 0.2417, 0.8669, 0.7891], ["As", "2a", 0, 0.5115, 0.2854], ["O", "2a", 0, 0.4312, 0.7324], ["O", "2a", 0, 0.5431, 0.1366], ["O", "2a", 0, 0.7589, 0.3524], ["O", "2a", 0, 0.8068, 0.5839], ["O", "4b", 0.2013, 0.3791, 0.33], ["O", "4b", 0.2042, 0.0216, 0.7792], ["O", "4b", 0.2234, 0.2149, 0.5449]], "relaxed_in": "r²SCAN+rVV10", "starting_structure": "a calculated one from the Materials Project"}, "ground_state": {"method": "r²SCAN+rVV10", "program": "dft", "energy_above_hull_meV_per_atom": 0, "magnetic_order": "none"}, "notes_on_the_results": {"notes": ["By Löwdin's projections, As's p orbital along the axis of Vzz holds 0.67 electrons, and the two across it 0.68 each on average. These counts move charge from anions to cations, so they compare only between sites with like neighbours, and to about 0.03 electron. In our tests an imbalance of under 0.2 electron followed the gradient poorly.", "Where the asymmetry is near 1, Vzz's sign and axis say little."]}, "run_times": {"this_property": ["r²SCAN+rVV10 single point with electric field gradients (50 atoms, 90 k-points): 26 s on 16 vCPUs (AMD EPYC).", "r²SCAN+rVV10 single point (50 atoms, 90 k-points): 30 s on 16 vCPUs (AMD EPYC).", "Together these used 15 vCPU-minutes."]}}